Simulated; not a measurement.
{"formula": "NaBa4Sb3O12", "space_group": "Im-3m", "property": "point defect", "of": {"defect": "K on Ba's site"}, "method": {"name": "HSE06 supercell at one k-point, with the atoms held where r²SCAN left them after a search in PBEsol, and corrected for its size", "program": "VASP 6.6.1, with our DFT code for the band gap and the permittivities, and pydefect 0.10.1 for the correction", "known_error": "Only two deep acceptors' levels were checked, which were 0.06 and 0.13 eV deeper than measured; it binds localised holes less deeply than our study in r²SCAN, by up to 2 eV in the widest gaps."}, "notes": ["Charges from +1 to −1 were calculated, in a supercell of 80 atoms whose images lie 11.7 Å apart. There, at one mean-value k-point, away from Γ, VASP relaxed ten defect structures with PBEsol, and then, with r²SCAN, the best at each charge that the defect held. A relaxation stops, often at its first step in the second functional, once it is predicted to gain under 4 meV more in the first or 8 meV in the second, and that gain is counted. One that runs out of steps may have up to 50 meV left. The size correction (after Kumagai and Oba) uses a static permittivity of 23.", "Only the nearest neighbours are listed, so longer bonds may be left out.", "The remaining notes are on the crystal's structure and ground state.", "The gap in r²SCAN is typically 20 to 30% too narrow, by our tests."], "caution": "Some of these results are doubtful; see the notes after them.", "structure": {"cell": {"a": 8.3}, "sites": [["Na", "2a", 0, 0, 0], ["Ba", "8c", 0.25, 0.25, 0.25], ["Sb", "6b", 0, 0.5, 0.5], ["O", "12d", 0.25, 0, 0.5], ["O", "12e", 0.2724, 0, 0]], "relaxed_in": "r²SCAN", "starting_structure": "a measured one from the Crystallography Open Database"}, "values": {"host_band_gap_eV": 3.58, "stable_charges": [0, -1], "further_charges_may_be_stable": true, "transition_levels": [{"charges": "0/-1", "above_valence_band_eV": null, "below_conduction_band_eV": null}]}, "ground_state": {"method": "r²SCAN", "program": "our DFT code", "energy_above_hull_meV_per_atom": 0, "magnetic_order": "none"}, "notes_on_the_results": {"notes": ["VASP then ran HSE06 on two of the defect's structures and on the perfect cell, with the atoms held. Those are the states that were stable in r²SCAN or might become so, and the hybrid hasn't tested any other charge. The valence-band top is the perfect cell's highest level, moved by r²SCAN's step from its k-point to the true top, and the gap of 3.6 eV is HSE06's by our DFT code. These values leave out spin–orbit coupling, which hardly changes the ground state's gap.", "As the Fermi level rises through the gap, the defect's charge goes from 0 to −1. (0/−1) isn't settled: at a charge of 0, the study in r²SCAN, with self-interaction taken out, traps its hole, and the hybrid binds it less than that study does, and by under 0.6 eV if at all, on a structure from that study. It isn't known whether the defect can turn positive.", "Counting from the valence-band top, the study from r²SCAN's energies, in the same gap, has (0/−1) at 0.70 eV. That study's energy at a charge of 0 isn't plain r²SCAN's, whose self-interaction tends to spread a carrier. The trapped hole's energy is taken from its orbital, as calculated in the same structure without that carrier.", "At a charge of −1, it has 12 O at 2.96 to 3.01 Å, 2 Na at 3.56 Å and 6 Sb at 3.58 Å, where Ba had 12 O at 2.94 Å, 2 Na at 3.59 Å and 6 Sb at 3.59 Å.", "With self-interaction taken out, the study in r²SCAN traps a hole 0.70 eV from the valence-band top, at a charge of 0. Methods can differ by half an eV or more on such a carrier, even on one structure.", "These further numbers aren't settled. A state at a charge of 0 isn't counted, since a carrier is bound less than in r²SCAN with its self-interaction taken out. If it is counted, then by HSE06's own states, at 0 and −1, (0/−1) lies 0.37 eV above the valence-band top.", "No starting structure put a second hole into the first one's distortion, so a state with two may lie lower than any here, which would deepen its level or add one.", "HSE06 often makes so wide a gap too narrow, by a few tenths of an eV or, in the widest, by over 2 eV, so levels may lie further from one edge or both than is given, and one just inside the true gap may be missed."]}, "run_times": {"this_property": ["Our DFT code, r²SCAN single point (20 atoms, 32 k-points): 13 s on 4 vCPUs (Intel Xeon).", "Our DFT code, HSE06 single point (20 atoms, 32 k-points): 36 s on 16 vCPUs (Intel Xeon).", "Our DFT code, r²SCAN single point with band energies (20 atoms, 4×4×4 k-mesh, bands at 4 k-points): 13 s on 4 vCPUs (Intel Xeon).", "Our DFT code, r²SCAN DFPT Γ-point phonons, permittivity and Born charges with their ground state (20 atoms, 4×4×4 k-mesh, further k-points of its own for the field's response): 60 s on 16 vCPUs (Intel Xeon).", "pydefect, finite-size charge corrections, 17 runs: 2 to 3 s each on 4 vCPUs, summing to 36 s.", "Its runs, timed or not, include those on the perfect crystal, and the semilocal search for the defect's structures."]}}